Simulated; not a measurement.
{"formula": "Cs2LaCeSe4", "space_group": "P-3m1", "property": "Bader charges", "method": {"name": "r²SCAN+rVV10, with Bader's analysis of the density", "program": "our DFT code", "known_error": "In our tests on over 100 crystals, our DFT code's and VASP's mean charges of an element differed by 0.01 e in the median, and by about 0.3 e at most, in perchlorates, where our DFT code's match a calculation with all the electrons."}, "notes": ["A Bader charge is not an oxidation state: in a salt it's usually smaller, and in an alloy it also counts how the atoms share the space.", "Our own script averages the atoms' charges, and gives any maximum of the density on a bond between two like atoms of a non-metal or metalloid to those atoms.", "The remaining notes are on the crystal's structure and ground state.", "r²SCAN leaves the 4f electron of trivalent Ce at the Fermi level, which can make an insulator a metal. A partly filled 4f shell has several states in r²SCAN, and a calculation can end in one that is up to 0.1 eV per atom above the lowest.", "r²SCAN+rVV10 can choose the wrong magnetic order, or give one to a crystal that really has none."], "caution": "The crystal's structure or ground state is in some doubt; see the notes after the results.", "values": {"mean_charges_e": {"Cs": 0.77, "La": 1.86, "Ce": 1.82, "Se": -1.31}, "mean_basin_volumes_Å3": {"Cs": 38.9, "La": 22.5, "Ce": 21.9, "Se": 39.9}}, "structure": {"cell": {"a": 4.427, "c": 16.613}, "sites": [["Cs", "2d", "1/3", "2/3", 0.2511], ["La", "1a", 0, 0, 0], ["Ce", "1b", 0, 0, 0.5], ["Se", "2d", "1/3", "2/3", 0.5953], ["Se", "2d", "1/3", "2/3", 0.9024]], "relaxed_in": "r²SCAN+rVV10", "starting_structure": "a calculated one from the Open Quantum Materials Database"}, "ground_state": {"method": "r²SCAN+rVV10", "program": "our DFT code", "energy_above_hull_meV_per_atom": 0, "magnetic_order": "antiferromagnetic", "kind_of_order_is_decided_in_this_method": false}, "notes_on_the_results": {"notes": ["The remaining notes are on the crystal's structure and ground state.", "The magnetic order is undecided, since the lowest states are too close to rank with confidence.", "Beside the open 4f shell of trivalent Ce, the gap in r²SCAN+rVV10 usually opens at the 4f levels, and one of this size was typically a third of HSE06's in our tests."]}, "run_times": {"this_property": ["Our DFT code, r²SCAN+rVV10 single point with Bader charges (16 atoms, 150 k-points, spin-polarised): 44 s on 16 vCPUs (AMD EPYC)."]}}